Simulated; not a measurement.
{"formula": "Sr5Ca3Co6Fe2O24", "space_group": "P1", "property": "orbital make-up of the electronic states", "method": {"name": "r²SCAN+U (U = 2.3 eV on Co and 2.5 eV on Fe), with Löwdin's projections of the states", "program": "our DFT code", "known_error": "In our tests on eleven compounds of Cr to Ni, VASP's U, which acts on other orbitals than our DFT code's, gave the d states 1 to 9 points more of the valence edge, in one made the lowest empty state another band's, and moved the d states' centre up by up to 0.4 eV and the anion's p down by up to 0.6 in the five where those were compared, while another choice of orbitals often changes a share by 10 to 60% of itself."}, "notes": ["Our DFT code projects the states on free atoms' orbitals, made orthogonal by Löwdin's method, and our own script averages over energy, so counts and shares are approximate.", "A shell's centre is the mean energy of the middle 80% of its filled states, over all its element's atoms, and its marks are the means around their 10% and 90% points. Its count includes its share of the bonds, so a formally empty shell has one too.", "What a shell has below the lowest energy that is counted, as in the 2s bands of N, O and F, is left out, so its count can be short.", "Energies are from the Fermi level, and states are counted down to −12 eV. A shell may have gaps between its marks, so its centre is a mean and needn't be a level. Weight in a distant band can pull a mark far out, and the centre too.", "The U lowers the filled states of the shell that it acts on and raises the empty ones, so these figures depend on its size.", "Densities of states are of both spins, and are converged to about 5%, except beside narrow peaks and in dips. Those at the Fermi level are averaged over about 0.1 eV, so beside a steep edge they take in its tail.", "The rest of the states lies in shells that aren't named, such as most elements' outer s, or in no orbital, as between the atoms. Most metals' empty p shells aren't projected on, so their neighbours' counts and shares take in part of that weight.", "The empty d shells of Sr and Ca are projected on for the shares, and not for the counts.", "The d shells of Sr and Ca are wide enough to take in part of the neighbours' states, so their weight at the Fermi level can be too high.", "The remaining notes are on the crystal's structure and ground state.", "r²SCAN+U can choose the wrong magnetic order, or give one to a crystal that really has none.", "With a U, an order of the d orbitals can distort a crystal far more than it really does."], "caution": "The crystal's structure or ground state is in some doubt; see the notes after the results.", "structure": {"cell": {"a": 7.638, "b": 7.644, "c": 7.653, "alpha": 90.01, "beta": 90.49, "gamma": 90.03}, "sites": [["Sr", "1a", 0, 0, 0], ["Sr", "1a", 0.0003, 0.4976, 0.4997], ["Sr", "1a", 0.0028, 0.4982, 0.9924], ["Sr", "1a", 0.4974, 0.4948, 0.4829], ["Sr", "1a", 0.9994, 0.0012, 0.4991], ["Ca", "1a", 0.4932, 0.9994, 0.4818], ["Ca", "1a", 0.4953, 0.4835, 0.9729], ["Ca", "1a", 0.4965, 0.9949, 0.9733], ["Co", "1a", 0.2517, 0.2462, 0.2382], ["Co", "1a", 0.2521, 0.7493, 0.2379], ["Co", "1a", 0.2528, 0.2449, 0.7398], ["Co", "1a", 0.2533, 0.7485, 0.741], ["Co", "1a", 0.7445, 0.2465, 0.2388], ["Co", "1a", 0.7448, 0.7485, 0.2393], ["Fe", "1a", 0.7463, 0.2451, 0.7399], ["Fe", "1a", 0.7464, 0.747, 0.7415], ["O", "1a", 0.0176, 0.7242, 0.24], ["O", "1a", 0.019, 0.2702, 0.2292], ["O", "1a", 0.2225, 0.9973, 0.2686], ["O", "1a", 0.229, 0.4961, 0.7666], ["O", "1a", 0.2381, 0.2662, 0.508], ["O", "1a", 0.2521, 0.7279, 0.5099], ["O", "1a", 0.254, 0.7756, 0.9718], ["O", "1a", 0.2699, 0.2196, 0.9732], ["O", "1a", 0.2875, 0.4985, 0.206], ["O", "1a", 0.2942, 0.9971, 0.714], ["O", "1a", 0.4818, 0.2172, 0.2555], ["O", "1a", 0.4834, 0.7835, 0.2425], ["O", "1a", 0.504, 0.2773, 0.7286], ["O", "1a", 0.5074, 0.7135, 0.7498], ["O", "1a", 0.712, 0.9926, 0.7267], ["O", "1a", 0.724, 0.2306, 0.9834], ["O", "1a", 0.7241, 0.4813, 0.224], ["O", "1a", 0.7451, 0.7394, 0.4746], ["O", "1a", 0.7447, 0.7596, 0.0056], ["O", "1a", 0.7588, 0.2569, 0.496], ["O", "1a", 0.767, 0.0128, 0.2508], ["O", "1a", 0.7709, 0.4994, 0.7514], ["O", "1a", 0.9894, 0.7717, 0.7422], ["O", "1a", 0.9926, 0.222, 0.756]], "relaxed_in": "r²SCAN+U (U = 2.3 eV on Co and 2.5 eV on Fe)", "starting_structure": "a calculated one from the Materials Project"}, "values": {"filled_shells": {"Co 3d": {"electrons_per_atom": 6.8, "centre_eV": -5.01, "lower_mark_eV": -7.1, "upper_mark_eV": -1.6}, "Fe 3d": {"electrons_per_atom": 5.6, "centre_eV": -5.87, "lower_mark_eV": -7.3, "upper_mark_eV": -2.2}, "O 2p": {"electrons_per_atom": 5.1, "centre_eV": -2.62, "lower_mark_eV": -5.7, "upper_mark_eV": -0.8}}, "states_at_the_fermi_level_per_eV_per_atom": 0.1, "mean_states_per_eV_per_atom_in_ranges_from_the_fermi_level": {"−1.5 to 0 eV": 0.73, "−0.3 to 0 eV": 0.13, "0 to 0.3 eV": 0.1, "0 to 1.5 eV": 0.3}, "shares_at_the_fermi_level_percent": {"O 2p": 74, "Co 3d": 15, "Fe 3d": 6, "the rest": 5}, "states_at_the_fermi_level_per_eV_per_atom_of_its_element": {"Sr 4d": 0.003, "Ca 3d": 0.004, "Co 3d": 0.1, "Fe 3d": 0.12, "O 2p": 0.13}}, "ground_state": {"method": "r²SCAN+U", "program": "our DFT code", "energy_above_hull_meV_per_atom": 76, "magnetic_order": "ferromagnetic"}, "notes_on_the_results": {"notes": ["Within 1.5 eV of the Fermi level the density of states, per eV and atom and averaged over about 0.1 eV, is highest (1.08) at −1.35 eV. It stays above half of that from −2.98 to −0.43 eV, which reaches beyond those 1.5 eV. Within 1.5 eV of the Fermi level it is lowest (0.097) at +0.50 eV.", "The remaining notes are on the crystal's structure and ground state.", "The crystal's relaxation began in space group Pm with 40 atoms in the primitive cell, and didn't keep that symmetry.", "The electrons with a U may settle in several states, and this is the lowest that a search found in this cell.", "The crystal comes out as a metal with its U, which suits insulators: a U favours moments, and an order of charges or orbitals that would open a gap can be missed."]}, "run_times": {"this_property": ["Our DFT code, r²SCAN+U single point with density of states, 2 runs (40 atoms, 5×5×5 k-mesh, 9×9×9 k-mesh for the density of states, spin-polarised): 20 to 46 min each on 16 vCPUs.", "Of these, the runs added for the analysis of the shells (methods run: r²SCAN+U) used 12 vCPU-hours.", "Of these, the runs added for the analysis of the Fermi level (methods run: r²SCAN+U) used 5.2 vCPU-hours.", "A calculation may also rest on runs that weren't added for it."]}}